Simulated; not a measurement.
{"formula": "PbLa2Br2", "space_group": "P-3m1", "property": "one free layer's structure and bands, and the energy to peel it off the crystal", "method": {"name": "r²SCAN+rVV10, with HSE06 for the gap that is marked so", "program": "dft", "known_error": "In our tests its exfoliation energies lay within the wide scatter of measurements for three crystals and 35% under the one measurement for a fourth, the gaps of 11 monolayers were on average a fifth narrower than tunnelling spectra give on a substrate (which itself narrows them), and the ionisation energies of three dichalcogenides were within 0.15 eV of the usual values on a substrate, so that with the narrow gaps their affinities came out 0.4 to 0.6 eV too large, while wide-gap BN's ionisation energy was 1.5 eV too small. Those tests were all without HSE06."}, "notes": ["The layer's other figures leave out spin–orbit coupling.", "The shortest contact between the crystal's layers is Br–Br.", "The layer was relaxed with about 14 Å of vacuum between its images, keeping its symmetry, and wasn't tested for distortions or unstable vibrations. Its cell is converged to about 0.3% by its stress, with any steps made between relaxations in fixed cells.", "The space group and the ground state are the bulk crystal's, as are the sizes of the errors in the later notes, though their warnings about the method hold for the layer too.", "The remaining notes are on the crystal's structure and ground state.", "The ground state's two gaps alone don't show whether spin–orbit coupling has inverted the bands.", "Without spin–orbit coupling, the gap in r²SCAN+rVV10 of a compound of Pb, Bi or Po can be far wider than the real one, as it is in PbTe and Bi₂Te₃.", "With spin–orbit coupling a gap in r²SCAN+rVV10 is usually too narrow, unless the bands are inverted, so it needn't be nearer the real one than the gap without."], "caution": "Some of these results are doubtful; see the notes after them.", "structure": {"free_layer": {"layer_group_in_its_standard_setting": "p-3m1", "cell": {"a": 4.563, "b": 4.563, "gamma": 120.0}, "columns": ["element", "x", "y", "height_Å"], "atoms": [["Pb", 0.0, 0.0, 0.0], ["La", 0.3333, 0.6667, -1.847], ["La", 0.6667, 0.3333, 1.847], ["Br", 0.6667, 0.3333, -3.519], ["Br", 0.3333, 0.6667, 3.519]], "relaxed_in": "r²SCAN+rVV10"}, "bulk_crystal": {"cell": {"a": 4.614, "c": 9.538}, "sites": [["Pb", "1a", 0, 0, 0], ["La", "2d", "1/3", "2/3", 0.1918], ["Br", "2d", "1/3", "2/3", 0.64]], "relaxed_in": "r²SCAN+rVV10", "starting_structure": "a calculated one from the Open Quantum Materials Database"}}, "values": {"exfoliation_energy_meV_per_Å2": 13.7, "exfoliation_energy_meV_per_atom": 50, "layer_band_gap_eV": 0.52, "layer_gap_is_direct": false, "layer_least_direct_gap_eV": 0.73, "layer_valence_top_at": "Γ", "layer_conduction_bottom_at": "M", "layer_band_gap_hse06_eV": 0.58, "layer_band_gap_with_spin_orbit_eV": 0.25, "layer_ionisation_energy_eV": 4.23, "layer_electron_affinity_eV": 3.72, "layer_magnetic_order": "none", "layer_thickness_between_outermost_nuclei_Å": 7.04, "layer_strain_when_freed_percent": -1.1, "layer_spacing_in_the_crystal_Å": 9.54, "shortest_contact_between_layers_Å": 3.77}, "ground_state": {"method": "r²SCAN+rVV10", "program": "dft", "energy_above_hull_meV_per_atom": 11, "magnetic_order": "none"}, "notes_on_the_results": {"notes": ["Where the edges lie is less sure than the gap, since other valleys may come close.", "In HSE06, by the DFT code, at the same positions and without spin–orbit coupling, the layer's gap is 0.58 eV, indirect by 0.29 eV. The crystal's gap in HSE06 is 0.48 eV.", "In the DFT code's r²SCAN+rVV10, the layer's gap is 0.25 eV with spin–orbit coupling and 0.51 eV without. The gaps alone don't show whether it has inverted the bands."]}, "run_times": {"this_property": ["r²SCAN+rVV10 single point, 9 runs (5 atoms): from 5 s to 11 s (both of those: 196 k-points) on 4 vCPUs (AMD EPYC), summing to 67 s.", "r²SCAN+rVV10 relaxation in a fixed cell, 3 runs (5 atoms, 49 k-points, cell with vacuum, 5 steps): 11 to 13 s each on 4 vCPUs (AMD EPYC), summing to 36 s.", "r²SCAN+rVV10 single point with band energies, 4 runs (5 atoms, 49 k-points, cell with vacuum): from 6 s (bands at 16 k-points) to 10 s (bands at 39 k-points) on 4 vCPUs (AMD EPYC), summing to 30 s.", "HSE06 single point with band energies, 2 runs (5 atoms): 12 s (36 k-points, bands at 1 k-point, cell with vacuum) and 16 s (108 k-points, bands at 2 k-points) on 16 vCPUs (AMD EPYC).", "r²SCAN+rVV10+SOC single point with band energies, 2 runs (5 atoms, 36 k-points, cell with vacuum): 8 s (bands at 8 k-points) and 9 s (with a search for the band edges over many further k-points) on 16 vCPUs (AMD EPYC).", "Together these used 21 vCPU-minutes."]}}